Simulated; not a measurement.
{"series": "The ions of W(NH2)X, in the gas", "what_changes": "the ligand X", "about": "These values are gathered from the members' own records, and the series may have further members that aren't given here. A pair of members is compared in the methods that have both. The methods disagree on it if two put it in opposite orders, each by more than any stated margin, and it's otherwise too close to tell if one is within that margin. Signs are counted likewise. A percentage is null where the mean size is within the margin. Agreement between methods doesn't show that they're right.", "quantities": [{"quantity": "the vertical ionisation energy, in eV", "methods_and_checks": ["Single points in PySCF, in a triple-zeta basis with diffuse functions (quadruple zeta for CCSD(T)), on ωB97X-D3(BJ) structures, with a shared spin–orbit shift and, unless the value is vertical, zero-point energy. A member may never have been made. The check that follows covers only the members that are marked as within it. On 24 measured vertical ionisation energies of transition metals' compounds (d⁰ and d¹⁰ halides and oxides, metallocenes and two carbonyls), ωB97M-V is off by a mean of 0.22 eV (2.3%), which passes the limit of 5% that was set beforehand, as do its trends."], "members": [{"member": "WF(NH2) (X = F)", "note": "The methods disagree on the spin of WF(NH2): the quintet is lower in PBE0-D3(BJ) and r²SCAN-D4, by up to 0.37 eV. The relaxed WF(NH2) is taken as the triplet in every method. The methods disagree on the spin of WF(NH2): the singlet is lower in r²SCAN-D4, by up to 0.10 eV. The relaxed WF(NH2) is taken as the triplet in every method.", "ωB97M-V": 7.77, "PBE0-D3(BJ)": 7.39, "r²SCAN-D4": 7.18, "B2GP-PLYP-D3(BJ)": 7.6, "CCSD(T)": 7.57}, {"member": "WCl(NH2) (X = Cl)", "note": "The triplet of WCl(NH2) lies too close to its quintet to be sure of its spin.", "ωB97M-V": 7.85, "PBE0-D3(BJ)": 7.88, "r²SCAN-D4": 7.77, "B2GP-PLYP-D3(BJ)": 7.78, "CCSD(T)": 7.83}, {"member": "W(NH2)2 (X = NH2, amido)", "note": "The methods disagree on the spin of W(NH2)2: the triplet is lower in ωB97M-V, by up to 0.04 eV. The relaxed W(NH2)2 is taken as the quintet in every method.", "ωB97M-V": 7.42, "PBE0-D3(BJ)": 7.42, "r²SCAN-D4": 7.34, "B2GP-PLYP-D3(BJ)": 7.39, "CCSD(T)": 7.45}], "agreement": {"margin": 0.05, "all methods": {"on_each_member's_sign": {"agree": 3, "disagree": 0}, "on_each_pair's_order": {"agree": 2, "disagree": 1}}, "PBE0-D3(BJ) against ωB97M-V": {"on_each_member's_sign": {"agree": 3, "disagree": 0}, "on_each_pair's_order": {"agree": 2, "disagree": 0, "too_close_to_tell": 1}, "mean_difference": -0.117, "mean_absolute_difference_as_percent_of_the_mean_size": 1.8, "mean_absolute_difference_in_changes_between_members_as_percent_of_their_mean_size": 95.3}, "r²SCAN-D4 against ωB97M-V": {"on_each_member's_sign": {"agree": 3, "disagree": 0}, "on_each_pair's_order": {"agree": 2, "disagree": 1}, "mean_difference": -0.25, "mean_absolute_difference_as_percent_of_the_mean_size": 3.3, "mean_absolute_difference_in_changes_between_members_as_percent_of_their_mean_size": 118.6}, "B2GP-PLYP-D3(BJ) against ωB97M-V": {"on_each_member's_sign": {"agree": 3, "disagree": 0}, "on_each_pair's_order": {"agree": 3, "disagree": 0}, "mean_difference": -0.09, "mean_absolute_difference_as_percent_of_the_mean_size": 1.2, "mean_absolute_difference_in_changes_between_members_as_percent_of_their_mean_size": 32.6}, "CCSD(T) against ωB97M-V": {"on_each_member's_sign": {"agree": 3, "disagree": 0}, "on_each_pair's_order": {"agree": 3, "disagree": 0}, "mean_difference": -0.0633, "mean_absolute_difference_as_percent_of_the_mean_size": 1.1, "mean_absolute_difference_in_changes_between_members_as_percent_of_their_mean_size": 53.5}}}, {"quantity": "the adiabatic ionisation energy, in eV", "methods_and_checks": ["Single points in PySCF, in a triple-zeta basis with diffuse functions (quadruple zeta for CCSD(T)), on ωB97X-D3(BJ) structures, with a shared spin–orbit shift and, unless the value is vertical, zero-point energy. A member may never have been made. Each ion has the lowest form that any start reached. Other isomers weren't searched for, and may lie lower. The check that follows covers only the members that are marked as within it. On 23 measured adiabatic ionisation energies of transition metals' compounds (small oxides, carbonyls, Cp compounds and three monofluorides), ωB97M-V is off by a mean of 0.22 eV (2.9%), which passes the limit of 5% that was set beforehand, as do its trends."], "members": [{"member": "WF(NH2) (X = F)", "note": "The methods disagree on the spin of WF(NH2): the quintet is lower in PBE0-D3(BJ) and r²SCAN-D4, by up to 0.37 eV. The relaxed WF(NH2) is taken as the triplet in every method. The methods disagree on the spin of WF(NH2): the singlet is lower in r²SCAN-D4, by up to 0.10 eV. The relaxed WF(NH2) is taken as the triplet in every method.", "ωB97M-V": 7.62, "PBE0-D3(BJ)": 7.24, "r²SCAN-D4": 7.03, "B2GP-PLYP-D3(BJ)": 7.47, "CCSD(T)": 7.47}, {"member": "WCl(NH2) (X = Cl)", "note": "The triplet of WCl(NH2) lies too close to its quintet to be sure of its spin.", "ωB97M-V": 7.28, "PBE0-D3(BJ)": 7.28, "r²SCAN-D4": 7.2, "B2GP-PLYP-D3(BJ)": 7.22, "CCSD(T)": 7.32}, {"member": "W(NH2)2 (X = NH2, amido)", "note": "The methods disagree on the spin of W(NH2)2: the triplet is lower in ωB97M-V, by up to 0.04 eV. The relaxed W(NH2)2 is taken as the quintet in every method.", "ωB97M-V": 6.47, "PBE0-D3(BJ)": 6.47, "r²SCAN-D4": 6.38, "B2GP-PLYP-D3(BJ)": 6.41, "CCSD(T)": 6.54}], "agreement": {"margin": 0.05, "all methods": {"on_each_member's_sign": {"agree": 3, "disagree": 0}, "on_each_pair's_order": {"agree": 2, "disagree": 1}}, "PBE0-D3(BJ) against ωB97M-V": {"on_each_member's_sign": {"agree": 3, "disagree": 0}, "on_each_pair's_order": {"agree": 2, "disagree": 0, "too_close_to_tell": 1}, "mean_difference": -0.127, "mean_absolute_difference_as_percent_of_the_mean_size": 1.8, "mean_absolute_difference_in_changes_between_members_as_percent_of_their_mean_size": 33.0}, "r²SCAN-D4 against ωB97M-V": {"on_each_member's_sign": {"agree": 3, "disagree": 0}, "on_each_pair's_order": {"agree": 2, "disagree": 1}, "mean_difference": -0.253, "mean_absolute_difference_as_percent_of_the_mean_size": 3.6, "mean_absolute_difference_in_changes_between_members_as_percent_of_their_mean_size": 44.3}, "B2GP-PLYP-D3(BJ) against ωB97M-V": {"on_each_member's_sign": {"agree": 3, "disagree": 0}, "on_each_pair's_order": {"agree": 3, "disagree": 0}, "mean_difference": -0.09, "mean_absolute_difference_as_percent_of_the_mean_size": 1.3, "mean_absolute_difference_in_changes_between_members_as_percent_of_their_mean_size": 7.8}, "CCSD(T) against ωB97M-V": {"on_each_member's_sign": {"agree": 3, "disagree": 0}, "on_each_pair's_order": {"agree": 3, "disagree": 0}, "mean_difference": -0.0133, "mean_absolute_difference_as_percent_of_the_mean_size": 1.2, "mean_absolute_difference_in_changes_between_members_as_percent_of_their_mean_size": 19.1}}}, {"quantity": "the adiabatic electron affinity, in eV", "methods_and_checks": ["Single points in PySCF, in a triple-zeta basis with diffuse functions (quadruple zeta for CCSD(T)), on ωB97X-D3(BJ) structures, with a shared spin–orbit shift and, unless the value is vertical, zero-point energy. A member may never have been made. Each ion has the lowest form that any start reached. Other isomers weren't searched for, and may lie lower. The check that follows covers only the members that are marked as within it. On 36 measured adiabatic electron affinities of transition metals' compounds (mostly oxides and carbonyls, with only two halides), ωB97M-V is off by a mean of 0.20 eV (9.8%), which passes the limit of 12% that was set beforehand, as do its trends."], "members": [{"member": "WF(NH2) (X = F)", "note": "The methods disagree on the spin of WF(NH2): the quintet is lower in PBE0-D3(BJ) and r²SCAN-D4, by up to 0.37 eV. The relaxed WF(NH2) is taken as the triplet in every method. The methods disagree on the spin of WF(NH2): the singlet is lower in r²SCAN-D4, by up to 0.10 eV. The relaxed WF(NH2) is taken as the triplet in every method. Its own record has more doubts.", "ωB97M-V": 0.79, "PBE0-D3(BJ)": 0.88, "r²SCAN-D4": 0.88, "B2GP-PLYP-D3(BJ)": 0.8, "CCSD(T)": 0.95}, {"member": "WCl(NH2) (X = Cl)", "note": "The triplet of WCl(NH2) lies too close to its quintet to be sure of its spin.", "ωB97M-V": 1.38, "PBE0-D3(BJ)": 1.05, "r²SCAN-D4": 0.93, "B2GP-PLYP-D3(BJ)": 1.29, "CCSD(T)": 1.35}, {"member": "W(NH2)2 (X = NH2, amido)", "note": "The methods disagree on the spin of W(NH2)2: the triplet is lower in ωB97M-V, by up to 0.04 eV. The relaxed W(NH2)2 is taken as the quintet in every method.", "ωB97M-V": 0.83, "PBE0-D3(BJ)": 0.54, "r²SCAN-D4": 0.46, "B2GP-PLYP-D3(BJ)": 0.73, "CCSD(T)": 0.84}], "agreement": {"margin": 0.05, "all methods": {"on_each_member's_sign": {"agree": 3, "disagree": 0}, "on_each_pair's_order": {"agree": 1, "disagree": 0, "too_close_to_tell": 2}}, "PBE0-D3(BJ) against ωB97M-V": {"on_each_member's_sign": {"agree": 3, "disagree": 0}, "on_each_pair's_order": {"agree": 2, "disagree": 0, "too_close_to_tell": 1}, "mean_difference": -0.177, "mean_absolute_difference_as_percent_of_the_mean_size": 23.7, "mean_absolute_difference_in_changes_between_members_as_percent_of_their_mean_size": 71.2}, "r²SCAN-D4 against ωB97M-V": {"on_each_member's_sign": {"agree": 3, "disagree": 0}, "on_each_pair's_order": {"agree": 1, "disagree": 0, "too_close_to_tell": 2}, "mean_difference": -0.243, "mean_absolute_difference_as_percent_of_the_mean_size": 30.3, "mean_absolute_difference_in_changes_between_members_as_percent_of_their_mean_size": 91.5}, "B2GP-PLYP-D3(BJ) against ωB97M-V": {"on_each_member's_sign": {"agree": 3, "disagree": 0}, "on_each_pair's_order": {"agree": 2, "disagree": 0, "too_close_to_tell": 1}, "mean_difference": -0.06, "mean_absolute_difference_as_percent_of_the_mean_size": 6.7, "mean_absolute_difference_in_changes_between_members_as_percent_of_their_mean_size": 18.6}, "CCSD(T) against ωB97M-V": {"on_each_member's_sign": {"agree": 3, "disagree": 0}, "on_each_pair's_order": {"agree": 2, "disagree": 0, "too_close_to_tell": 1}, "mean_difference": 0.0467, "mean_absolute_difference_as_percent_of_the_mean_size": 6.7, "mean_absolute_difference_in_changes_between_members_as_percent_of_their_mean_size": 32.2}}}, {"quantity": "the peak of the total cross section for ionisation by electrons, in Å²", "methods_and_checks": ["The binary-encounter-Bethe (BEB) model, on PySCF's Hartree–Fock orbitals with its threshold moved to DFT's ionisation energy, or on G₀W₀'s levels from ωB97X-D3(BJ). Both have core potentials beyond Ne. On 1 measured peak cross section of a transition metal's compound, BEB on Hartree–Fock's levels is off by 0.30 Å² (2.0%), but that is too few to judge."], "members": [{"member": "WF(NH2) (X = F)", "note": "The methods disagree on the spin of WF(NH2): the quintet is lower in PBE0-D3(BJ) and r²SCAN-D4, by up to 0.37 eV. The relaxed WF(NH2) is taken as the triplet in every method. The methods disagree on the spin of WF(NH2): the singlet is lower in r²SCAN-D4, by up to 0.10 eV. The relaxed WF(NH2) is taken as the triplet in every method.", "BEB on Hartree–Fock's levels": 8.37, "BEB on G₀W₀'s levels": 10.2}, {"member": "WCl(NH2) (X = Cl)", "note": "The triplet of WCl(NH2) lies too close to its quintet to be sure of its spin.", "BEB on Hartree–Fock's levels": 11.3, "BEB on G₀W₀'s levels": 13.0}, {"member": "W(NH2)2 (X = NH2, amido)", "note": "The methods disagree on the spin of W(NH2)2: the triplet is lower in ωB97M-V, by up to 0.04 eV. The relaxed W(NH2)2 is taken as the quintet in every method.", "BEB on Hartree–Fock's levels": 11.1, "BEB on G₀W₀'s levels": 13.1}], "agreement": {"BEB on G₀W₀'s levels against BEB on Hartree–Fock's levels": {"on_each_member's_sign": {"agree": 3, "disagree": 0}, "on_each_pair's_order": {"agree": 2, "disagree": 1}, "mean_difference": 1.84, "mean_absolute_difference_as_percent_of_the_mean_size": 18.0, "mean_absolute_difference_in_changes_between_members_as_percent_of_their_mean_size": 10.2}}}, {"quantity": "the mean static electronic polarisability, in Å³", "methods_and_checks": ["ωB97M-V without its VV10 term, in PySCF, with all electrons in x2c-TZVPPall and diffuse functions. The polarisability is the electronic part alone, from the dipole in small static fields. The check that follows covers only the members that are marked as within it. On 16 measured polarisabilities (of hydrides, halides, three metallocenes and OsO4), ωB97M-V is off by a mean of 0.31 Å³ (3.6%), which passes the limit of 6% that was set beforehand, as do its trends."], "members": [{"member": "WF(NH2) (X = F)", "note": "The methods disagree on the spin of WF(NH2): the quintet is lower in PBE0-D3(BJ) and r²SCAN-D4, by up to 0.37 eV. The relaxed WF(NH2) is taken as the triplet in every method. The methods disagree on the spin of WF(NH2): the singlet is lower in r²SCAN-D4, by up to 0.10 eV. The relaxed WF(NH2) is taken as the triplet in every method.", "ωB97M-V": 9.56}, {"member": "WCl(NH2) (X = Cl)", "note": "The triplet of WCl(NH2) lies too close to its quintet to be sure of its spin.", "ωB97M-V": 10.7}, {"member": "W(NH2)2 (X = NH2, amido)", "note": "The methods disagree on the spin of W(NH2)2: the triplet is lower in ωB97M-V, by up to 0.04 eV. The relaxed W(NH2)2 is taken as the quintet in every method.", "ωB97M-V": 10.6}]}]}